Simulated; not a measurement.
{"formula": "Ag6SeSF2", "space_group": "P1", "property": "electric field gradients and quadrupole couplings", "method": {"name": "r²SCAN", "program": "dft", "known_error": "In our tests on 74 crystals, 83 quadrupole couplings of various elements lay typically 10% from the measured ones, and within 25% four times in five, though small ones can be far off."}, "notes": ["The gradients are for atoms at rest. Vzz is the tensor's principal value of largest size. A coupling is the size of eQVzz/h, for the isotope's tabulated quadrupole moment Q (Stone, IAEA, INDC(NDS)-0833, 2021). A site's number counts its element's sites in the structure's order.", "The remaining notes are on the crystal's structure and ground state.", "r²SCAN puts Cu's and Ag's filled d levels too high, so such a compound's gap is typically 0.6 to 1.1 eV too narrow, and can close."], "caution": "Some of these results are doubtful; see the notes after them.", "values": {"sites": {"Ag1": {"Vzz_1e21_V_per_m2": -12.9, "asymmetry": 0.49}, "Ag2": {"Vzz_1e21_V_per_m2": 7.39, "asymmetry": 0.79}, "Ag3": {"Vzz_1e21_V_per_m2": -11.5, "asymmetry": 0.34}, "Ag4": {"Vzz_1e21_V_per_m2": -6.12, "asymmetry": 0.52}, "Ag5": {"Vzz_1e21_V_per_m2": 11.3, "asymmetry": 0.5}, "Ag6": {"Vzz_1e21_V_per_m2": 7.06, "asymmetry": 0.97}, "Se": {"Vzz_1e21_V_per_m2": 7.51, "asymmetry": 0.8}, "S": {"Vzz_1e21_V_per_m2": -4.88, "asymmetry": 0.79, "Vzz_axis": "at 49° to its shortest bond (to Ag)", "isotope": "33S", "quadrupole_coupling_size_MHz": 8.18, "highest_NQR_line_MHz": 4.5}, "F1": {"Vzz_1e21_V_per_m2": 6.69, "asymmetry": 0.32}, "F2": {"Vzz_1e21_V_per_m2": 3.29, "asymmetry": 0.67}}}, "structure": {"cell": {"a": 6.123, "b": 6.396, "c": 6.385, "alpha": 61.15, "beta": 64.39, "gamma": 62.47}, "sites": [["Ag", "1a", 0, 0, 0], ["Ag", "1a", 0.0258, 0.6277, 0.8346], ["Ag", "1a", 0.0957, 0.4034, 0.5078], ["Ag", "1a", 0.3201, 0.8047, 0.3064], ["Ag", "1a", 0.5473, 0.837, 0.6215], ["Ag", "1a", 0.6477, 0.2969, 0.3427], ["Se", "1a", 0.3668, 0.1815, 0.8189], ["S", "1a", 0.7907, 0.6831, 0.2613], ["F", "1a", 0.6752, 0.4451, 0.9342], ["F", "1a", 1.0003, 0.0489, 0.5359]], "relaxed_in": "r²SCAN", "starting_structure": "a calculated one from the Alexandria database"}, "ground_state": {"method": "r²SCAN", "program": "dft", "energy_above_hull_meV_per_atom": 17, "magnetic_order": "none"}, "notes_on_the_results": {"notes": ["By Löwdin's projections, S's p orbital along the axis of Vzz holds 1.70 electrons, and the two across it 1.62 each on average. These counts move charge from anions to cations, so they compare only between sites with like neighbours, and to about 0.03 electron. In our tests an imbalance of under 0.2 electron followed the gradient poorly.", "Where the asymmetry is near 1, Vzz's sign and axis say little."]}, "run_times": {"this_property": ["r²SCAN single point with electric field gradients (10 atoms, 6×6×6 k-mesh): 15 s on 16 vCPUs (AMD EPYC).", "r²SCAN single point (10 atoms, 6×6×6 k-mesh): 21 s on 16 vCPUs (AMD EPYC).", "Together these used 9.6 vCPU-minutes."]}}